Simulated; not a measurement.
{"series": "X–H + H on an anion → bare X + H₂, in a cell of charge +1 (X is the site's own atom), at the dangling bond that H106 leaves in a stack of SiO₂ on relaxed Si₀.₇₅Ge₀.₂₅(001), and in stacks of the same bonding, by the channel's share of Ge", "what_changes": "the channel's share of Ge", "about": "These values are gathered from the members' own records, and the series may have further members that aren't given here. A pair of members is compared in the methods that have both. The methods disagree on it if two put it in opposite orders, each by more than any stated margin, and it's otherwise too close to tell if one is within that margin. Signs are counted likewise. A percentage is null where the mean size is within the margin. Agreement between methods doesn't show that they're right.", "quantities": [{"quantity": "the barrier from the start, in eV", "methods_and_checks": [{"for": ["25%: a dangling bond on Ge, backed by two Si and one Ge, with Si₀.₇₅Ge₀.₂₅"], "about": "Plane-wave PAW DFT, with waves that fade out about a cutoff of 510 eV and end at 561, the one k-point (¼, ¼, ¼) and 0.01 eV of Gaussian smearing. A learned potential proposed each route, and r²SCAN and HSE06 each relaxed its ends and its elastic band, unless a member's note says otherwise. The other hybrids are single points on HSE06's path, and the other functionals on r²SCAN's. Each member has its own lowest route, so the partner atoms can differ, as well as what the series changes. A route has a start and an end. Each is this route's own local minimum, with the reactants or the products side by side, and their lowest form can lie well under it. A site alone was relaxed once from the clean stack's structure, with no search for lower forms. Against 10 measured activation energies of H₂'s reaction with dangling bonds and of the H's loss, with zero-point terms, HSE06 was 0.35 eV off on average (16% of their size). That missed our marks, but beat predicting no change between like cases. The others' mean misses were: HISS 0.36 eV (17%), r²SCAN 0.39 eV (18%). At the Si and Ge of a channel, its barriers counted from H₂ in the gas were on average 0.33 eV too low (21%), and its energies to free an H atom 0.48 eV too high (18%). Some of the measured barriers count from H₂ dissolved in the oxide, which could move that first error by 0.1 eV (6%) either way. Those are all in Si, SiGe, SiC or SiO₂, and no other material's, passivant's or step's energy was checked. On SiO₂ on relaxed Si₀.₇₅Ge₀.₂₅(001): The alloy's order has two planes of pure Si and two of half Ge in turn, which a trend with depth will follow."}, {"for": ["50%: a dangling bond on Ge, backed by two Si and one Ge, with Si₀.₅Ge₀.₅"], "about": "Plane-wave PAW DFT, with waves that fade out about a cutoff of 510 eV and end at 561, the one k-point (¼, ¼, ¼) and 0.01 eV of Gaussian smearing. A learned potential proposed each route, and r²SCAN and HSE06 each relaxed its ends and its elastic band, unless a member's note says otherwise. The other hybrids are single points on HSE06's path, and the other functionals on r²SCAN's. Each member has its own lowest route, so the partner atoms can differ, as well as what the series changes. A route has a start and an end. Each is this route's own local minimum, with the reactants or the products side by side, and their lowest form can lie well under it. A site alone was relaxed once from the clean stack's structure, with no search for lower forms. Against 10 measured activation energies of H₂'s reaction with dangling bonds and of the H's loss, with zero-point terms, HSE06 was 0.35 eV off on average (16% of their size). That missed our marks, but beat predicting no change between like cases. The others' mean misses were: HISS 0.36 eV (17%), r²SCAN 0.39 eV (18%). At the Si and Ge of a channel, its barriers counted from H₂ in the gas were on average 0.33 eV too low (21%), and its energies to free an H atom 0.48 eV too high (18%). Some of the measured barriers count from H₂ dissolved in the oxide, which could move that first error by 0.1 eV (6%) either way. Those are all in Si, SiGe, SiC or SiO₂, and no other material's, passivant's or step's energy was checked. For SiO₂ on relaxed Si₀.₅Ge₀.₅(001), the HSE06 barrier for electrons from Si₀.₅Ge₀.₅ into amorphous SiO₂, as a mean over its interfaces, is 0.82 eV (27%) under one laboratory's measurement. "}, {"for": ["75%: a dangling bond on Ge, backed by two Si and one Ge, with Si₀.₂₅Ge₀.₇₅"], "about": "Plane-wave PAW DFT, with waves that fade out about a cutoff of 510 eV and end at 561, the one k-point (¼, ¼, ¼) and 0.01 eV of Gaussian smearing. A learned potential proposed each route, and r²SCAN and HSE06 each relaxed its ends and its elastic band, unless a member's note says otherwise. The other hybrids are single points on HSE06's path, and the other functionals on r²SCAN's. Each member has its own lowest route, so the partner atoms can differ, as well as what the series changes. A route has a start and an end. Each is this route's own local minimum, with the reactants or the products side by side, and their lowest form can lie well under it. A site alone was relaxed once from the clean stack's structure, with no search for lower forms. Against 10 measured activation energies of H₂'s reaction with dangling bonds and of the H's loss, with zero-point terms, HSE06 was 0.35 eV off on average (16% of their size). That missed our marks, but beat predicting no change between like cases. The others' mean misses were: HISS 0.36 eV (17%), r²SCAN 0.39 eV (18%). At the Si and Ge of a channel, its barriers counted from H₂ in the gas were on average 0.33 eV too low (21%), and its energies to free an H atom 0.48 eV too high (18%). Some of the measured barriers count from H₂ dissolved in the oxide, which could move that first error by 0.1 eV (6%) either way. Those are all in Si, SiGe, SiC or SiO₂, and no other material's, passivant's or step's energy was checked. For SiO₂ on relaxed Si₀.₂₅Ge₀.₇₅(001), the HSE06 barrier for electrons from Si₀.₂₅Ge₀.₇₅ into amorphous SiO₂, as a mean over its interfaces, is 0.81 eV (26%) under one laboratory's measurement. On SiO₂ on relaxed Si₀.₂₅Ge₀.₇₅(001): The alloy's order has two planes of pure Ge and two of half Ge in turn, which a trend with depth will follow."}], "members": [{"member": "25%: a dangling bond on Ge, backed by two Si and one Ge, with Si₀.₇₅Ge₀.₂₅", "note": "In r²SCAN another route's start, with the reactants placed otherwise, lies 0.52 eV under this one's, so the barrier from there is that much higher.", "HSE06": 0.32, "HISS": 0.4, "r²SCAN": 0.23}, {"member": "50%: a dangling bond on Ge, backed by two Si and one Ge, with Si₀.₅Ge₀.₅", "note": "In r²SCAN another route's start, with the reactants placed otherwise, lies 0.26 eV under this one's, so the barrier from there is that much higher.", "HSE06": 0.66, "HISS": 0.79, "r²SCAN": 0.56}, {"member": "75%: a dangling bond on Ge, backed by two Si and one Ge, with Si₀.₂₅Ge₀.₇₅", "note": "In r²SCAN another route's start, with the reactants placed otherwise, lies 0.48 eV under this one's, so the barrier from there is that much higher.", "HSE06": 0.32, "HISS": 0.41, "r²SCAN": 0.24}], "agreement": {"margin": 0.05, "all methods": {"on_each_member's_sign": {"agree": 3, "disagree": 0}, "on_each_pair's_order": {"agree": 2, "disagree": 0, "too_close_to_tell": 1}}, "HISS against HSE06": {"on_each_member's_sign": {"agree": 3, "disagree": 0}, "on_each_pair's_order": {"agree": 2, "disagree": 0, "too_close_to_tell": 1}, "mean_difference": 0.1, "mean_absolute_difference_as_percent_of_the_mean_size": 23.1, "mean_absolute_difference_in_changes_between_members_as_percent_of_their_mean_size": 14.7}, "r²SCAN against HSE06": {"on_each_member's_sign": {"agree": 3, "disagree": 0}, "on_each_pair's_order": {"agree": 2, "disagree": 0, "too_close_to_tell": 1}, "mean_difference": -0.09, "mean_absolute_difference_as_percent_of_the_mean_size": 20.8, "mean_absolute_difference_in_changes_between_members_as_percent_of_their_mean_size": 5.9}}}, {"quantity": "the reverse barrier, in eV", "methods_and_checks": [{"for": ["25%: a dangling bond on Ge, backed by two Si and one Ge, with Si₀.₇₅Ge₀.₂₅"], "about": "Plane-wave PAW DFT, with waves that fade out about a cutoff of 510 eV and end at 561, the one k-point (¼, ¼, ¼) and 0.01 eV of Gaussian smearing. A learned potential proposed each route, and r²SCAN and HSE06 each relaxed its ends and its elastic band, unless a member's note says otherwise. The other hybrids are single points on HSE06's path, and the other functionals on r²SCAN's. Each member has its own lowest route, so the partner atoms can differ, as well as what the series changes. A route has a start and an end. Each is this route's own local minimum, with the reactants or the products side by side, and their lowest form can lie well under it. A site alone was relaxed once from the clean stack's structure, with no search for lower forms. Against 10 measured activation energies of H₂'s reaction with dangling bonds and of the H's loss, with zero-point terms, HSE06 was 0.35 eV off on average (16% of their size). That missed our marks, but beat predicting no change between like cases. The others' mean misses were: HISS 0.36 eV (17%), r²SCAN 0.39 eV (18%). At the Si and Ge of a channel, its barriers counted from H₂ in the gas were on average 0.33 eV too low (21%), and its energies to free an H atom 0.48 eV too high (18%). Some of the measured barriers count from H₂ dissolved in the oxide, which could move that first error by 0.1 eV (6%) either way. Those are all in Si, SiGe, SiC or SiO₂, and no other material's, passivant's or step's energy was checked. On SiO₂ on relaxed Si₀.₇₅Ge₀.₂₅(001): The alloy's order has two planes of pure Si and two of half Ge in turn, which a trend with depth will follow."}, {"for": ["50%: a dangling bond on Ge, backed by two Si and one Ge, with Si₀.₅Ge₀.₅"], "about": "Plane-wave PAW DFT, with waves that fade out about a cutoff of 510 eV and end at 561, the one k-point (¼, ¼, ¼) and 0.01 eV of Gaussian smearing. A learned potential proposed each route, and r²SCAN and HSE06 each relaxed its ends and its elastic band, unless a member's note says otherwise. The other hybrids are single points on HSE06's path, and the other functionals on r²SCAN's. Each member has its own lowest route, so the partner atoms can differ, as well as what the series changes. A route has a start and an end. Each is this route's own local minimum, with the reactants or the products side by side, and their lowest form can lie well under it. A site alone was relaxed once from the clean stack's structure, with no search for lower forms. Against 10 measured activation energies of H₂'s reaction with dangling bonds and of the H's loss, with zero-point terms, HSE06 was 0.35 eV off on average (16% of their size). That missed our marks, but beat predicting no change between like cases. The others' mean misses were: HISS 0.36 eV (17%), r²SCAN 0.39 eV (18%). At the Si and Ge of a channel, its barriers counted from H₂ in the gas were on average 0.33 eV too low (21%), and its energies to free an H atom 0.48 eV too high (18%). Some of the measured barriers count from H₂ dissolved in the oxide, which could move that first error by 0.1 eV (6%) either way. Those are all in Si, SiGe, SiC or SiO₂, and no other material's, passivant's or step's energy was checked. For SiO₂ on relaxed Si₀.₅Ge₀.₅(001), the HSE06 barrier for electrons from Si₀.₅Ge₀.₅ into amorphous SiO₂, as a mean over its interfaces, is 0.82 eV (27%) under one laboratory's measurement. "}, {"for": ["75%: a dangling bond on Ge, backed by two Si and one Ge, with Si₀.₂₅Ge₀.₇₅"], "about": "Plane-wave PAW DFT, with waves that fade out about a cutoff of 510 eV and end at 561, the one k-point (¼, ¼, ¼) and 0.01 eV of Gaussian smearing. A learned potential proposed each route, and r²SCAN and HSE06 each relaxed its ends and its elastic band, unless a member's note says otherwise. The other hybrids are single points on HSE06's path, and the other functionals on r²SCAN's. Each member has its own lowest route, so the partner atoms can differ, as well as what the series changes. A route has a start and an end. Each is this route's own local minimum, with the reactants or the products side by side, and their lowest form can lie well under it. A site alone was relaxed once from the clean stack's structure, with no search for lower forms. Against 10 measured activation energies of H₂'s reaction with dangling bonds and of the H's loss, with zero-point terms, HSE06 was 0.35 eV off on average (16% of their size). That missed our marks, but beat predicting no change between like cases. The others' mean misses were: HISS 0.36 eV (17%), r²SCAN 0.39 eV (18%). At the Si and Ge of a channel, its barriers counted from H₂ in the gas were on average 0.33 eV too low (21%), and its energies to free an H atom 0.48 eV too high (18%). Some of the measured barriers count from H₂ dissolved in the oxide, which could move that first error by 0.1 eV (6%) either way. Those are all in Si, SiGe, SiC or SiO₂, and no other material's, passivant's or step's energy was checked. For SiO₂ on relaxed Si₀.₂₅Ge₀.₇₅(001), the HSE06 barrier for electrons from Si₀.₂₅Ge₀.₇₅ into amorphous SiO₂, as a mean over its interfaces, is 0.81 eV (26%) under one laboratory's measurement. On SiO₂ on relaxed Si₀.₂₅Ge₀.₇₅(001): The alloy's order has two planes of pure Ge and two of half Ge in turn, which a trend with depth will follow."}], "members": [{"member": "25%: a dangling bond on Ge, backed by two Si and one Ge, with Si₀.₇₅Ge₀.₂₅", "note": "In r²SCAN another route's start, with the reactants placed otherwise, lies 0.52 eV under this one's, so the barrier from there is that much higher.", "HSE06": 0.44, "HISS": 0.47, "r²SCAN": 0.46}, {"member": "50%: a dangling bond on Ge, backed by two Si and one Ge, with Si₀.₅Ge₀.₅", "note": "In r²SCAN another route's start, with the reactants placed otherwise, lies 0.26 eV under this one's, so the barrier from there is that much higher.", "HSE06": 0.51, "HISS": 0.62, "r²SCAN": 0.52}, {"member": "75%: a dangling bond on Ge, backed by two Si and one Ge, with Si₀.₂₅Ge₀.₇₅", "note": "In r²SCAN another route's start, with the reactants placed otherwise, lies 0.48 eV under this one's, so the barrier from there is that much higher.", "HSE06": 0.48, "HISS": 0.5, "r²SCAN": 0.51}], "agreement": {"margin": 0.05, "all methods": {"on_each_member's_sign": {"agree": 3, "disagree": 0}, "on_each_pair's_order": {"agree": 1, "disagree": 0, "too_close_to_tell": 2}}, "HISS against HSE06": {"on_each_member's_sign": {"agree": 3, "disagree": 0}, "on_each_pair's_order": {"agree": 1, "disagree": 0, "too_close_to_tell": 2}, "mean_difference": 0.0533, "mean_absolute_difference_as_percent_of_the_mean_size": 11.2, "mean_absolute_difference_in_changes_between_members_as_percent_of_their_mean_size": null}, "r²SCAN against HSE06": {"on_each_member's_sign": {"agree": 3, "disagree": 0}, "on_each_pair's_order": {"agree": 1, "disagree": 0, "too_close_to_tell": 2}, "mean_difference": 0.02, "mean_absolute_difference_as_percent_of_the_mean_size": 4.2, "mean_absolute_difference_in_changes_between_members_as_percent_of_their_mean_size": null}}}, {"quantity": "the reaction energy, in eV", "methods_and_checks": [{"for": ["25%: a dangling bond on Ge, backed by two Si and one Ge, with Si₀.₇₅Ge₀.₂₅"], "about": "Plane-wave PAW DFT, with waves that fade out about a cutoff of 510 eV and end at 561, the one k-point (¼, ¼, ¼) and 0.01 eV of Gaussian smearing. A learned potential proposed each route, and r²SCAN and HSE06 each relaxed its ends and its elastic band, unless a member's note says otherwise. The other hybrids are single points on HSE06's path, and the other functionals on r²SCAN's. Each member has its own lowest route, so the partner atoms can differ, as well as what the series changes. A route has a start and an end. Each is this route's own local minimum, with the reactants or the products side by side, and their lowest form can lie well under it. A site alone was relaxed once from the clean stack's structure, with no search for lower forms. Against 10 measured activation energies of H₂'s reaction with dangling bonds and of the H's loss, with zero-point terms, HSE06 was 0.35 eV off on average (16% of their size). That missed our marks, but beat predicting no change between like cases. The others' mean misses were: HISS 0.36 eV (17%), r²SCAN 0.39 eV (18%). At the Si and Ge of a channel, its barriers counted from H₂ in the gas were on average 0.33 eV too low (21%), and its energies to free an H atom 0.48 eV too high (18%). Some of the measured barriers count from H₂ dissolved in the oxide, which could move that first error by 0.1 eV (6%) either way. Those are all in Si, SiGe, SiC or SiO₂, and no other material's, passivant's or step's energy was checked. On SiO₂ on relaxed Si₀.₇₅Ge₀.₂₅(001): The alloy's order has two planes of pure Si and two of half Ge in turn, which a trend with depth will follow."}, {"for": ["50%: a dangling bond on Ge, backed by two Si and one Ge, with Si₀.₅Ge₀.₅"], "about": "Plane-wave PAW DFT, with waves that fade out about a cutoff of 510 eV and end at 561, the one k-point (¼, ¼, ¼) and 0.01 eV of Gaussian smearing. A learned potential proposed each route, and r²SCAN and HSE06 each relaxed its ends and its elastic band, unless a member's note says otherwise. The other hybrids are single points on HSE06's path, and the other functionals on r²SCAN's. Each member has its own lowest route, so the partner atoms can differ, as well as what the series changes. A route has a start and an end. Each is this route's own local minimum, with the reactants or the products side by side, and their lowest form can lie well under it. A site alone was relaxed once from the clean stack's structure, with no search for lower forms. Against 10 measured activation energies of H₂'s reaction with dangling bonds and of the H's loss, with zero-point terms, HSE06 was 0.35 eV off on average (16% of their size). That missed our marks, but beat predicting no change between like cases. The others' mean misses were: HISS 0.36 eV (17%), r²SCAN 0.39 eV (18%). At the Si and Ge of a channel, its barriers counted from H₂ in the gas were on average 0.33 eV too low (21%), and its energies to free an H atom 0.48 eV too high (18%). Some of the measured barriers count from H₂ dissolved in the oxide, which could move that first error by 0.1 eV (6%) either way. Those are all in Si, SiGe, SiC or SiO₂, and no other material's, passivant's or step's energy was checked. For SiO₂ on relaxed Si₀.₅Ge₀.₅(001), the HSE06 barrier for electrons from Si₀.₅Ge₀.₅ into amorphous SiO₂, as a mean over its interfaces, is 0.82 eV (27%) under one laboratory's measurement. "}, {"for": ["75%: a dangling bond on Ge, backed by two Si and one Ge, with Si₀.₂₅Ge₀.₇₅"], "about": "Plane-wave PAW DFT, with waves that fade out about a cutoff of 510 eV and end at 561, the one k-point (¼, ¼, ¼) and 0.01 eV of Gaussian smearing. A learned potential proposed each route, and r²SCAN and HSE06 each relaxed its ends and its elastic band, unless a member's note says otherwise. The other hybrids are single points on HSE06's path, and the other functionals on r²SCAN's. Each member has its own lowest route, so the partner atoms can differ, as well as what the series changes. A route has a start and an end. Each is this route's own local minimum, with the reactants or the products side by side, and their lowest form can lie well under it. A site alone was relaxed once from the clean stack's structure, with no search for lower forms. Against 10 measured activation energies of H₂'s reaction with dangling bonds and of the H's loss, with zero-point terms, HSE06 was 0.35 eV off on average (16% of their size). That missed our marks, but beat predicting no change between like cases. The others' mean misses were: HISS 0.36 eV (17%), r²SCAN 0.39 eV (18%). At the Si and Ge of a channel, its barriers counted from H₂ in the gas were on average 0.33 eV too low (21%), and its energies to free an H atom 0.48 eV too high (18%). Some of the measured barriers count from H₂ dissolved in the oxide, which could move that first error by 0.1 eV (6%) either way. Those are all in Si, SiGe, SiC or SiO₂, and no other material's, passivant's or step's energy was checked. For SiO₂ on relaxed Si₀.₂₅Ge₀.₇₅(001), the HSE06 barrier for electrons from Si₀.₂₅Ge₀.₇₅ into amorphous SiO₂, as a mean over its interfaces, is 0.81 eV (26%) under one laboratory's measurement. On SiO₂ on relaxed Si₀.₂₅Ge₀.₇₅(001): The alloy's order has two planes of pure Ge and two of half Ge in turn, which a trend with depth will follow."}], "members": [{"member": "25%: a dangling bond on Ge, backed by two Si and one Ge, with Si₀.₇₅Ge₀.₂₅", "note": "In r²SCAN another route's start, with the reactants placed otherwise, lies 0.52 eV under this one's, so the barrier from there is that much higher.", "HSE06": -0.12, "HISS": -0.07, "r²SCAN": -0.23}, {"member": "50%: a dangling bond on Ge, backed by two Si and one Ge, with Si₀.₅Ge₀.₅", "note": "In r²SCAN another route's start, with the reactants placed otherwise, lies 0.26 eV under this one's, so the barrier from there is that much higher.", "HSE06": 0.15, "HISS": 0.17, "r²SCAN": 0.04}, {"member": "75%: a dangling bond on Ge, backed by two Si and one Ge, with Si₀.₂₅Ge₀.₇₅", "note": "In r²SCAN another route's start, with the reactants placed otherwise, lies 0.48 eV under this one's, so the barrier from there is that much higher.", "HSE06": -0.15, "HISS": -0.09, "r²SCAN": -0.28}], "agreement": {"margin": 0.05, "all methods": {"on_each_member's_sign": {"agree": 2, "disagree": 0, "too_close_to_tell": 1}, "on_each_pair's_order": {"agree": 2, "disagree": 0, "too_close_to_tell": 1}}, "HISS against HSE06": {"on_each_member's_sign": {"agree": 3, "disagree": 0}, "on_each_pair's_order": {"agree": 2, "disagree": 0, "too_close_to_tell": 1}, "mean_difference": 0.0433, "mean_absolute_difference_as_percent_of_the_mean_size": 31.0, "mean_absolute_difference_in_changes_between_members_as_percent_of_their_mean_size": 13.3}, "r²SCAN against HSE06": {"on_each_member's_sign": {"agree": 2, "disagree": 0, "too_close_to_tell": 1}, "on_each_pair's_order": {"agree": 2, "disagree": 0, "too_close_to_tell": 1}, "mean_difference": -0.117, "mean_absolute_difference_as_percent_of_the_mean_size": 83.3, "mean_absolute_difference_in_changes_between_members_as_percent_of_their_mean_size": 6.7}}}]}